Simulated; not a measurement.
{"formula": "Mo5Sb4", "space_group": "I4/m", "property": "relaxed structure and formation energy", "method": {"name": "r²SCAN", "program": "dft", "known_error": "On compounds other than oxides and halides in our tests, it missed measured formation enthalpies by 0.06 eV per atom and volumes by 1.6% on average. Its competing phases and elements may have used any of our builds. Put on one zero, their energies agreed within 0.13 meV per atom in nine of ten, but about one magnetic run in fifty ended in another state."}, "notes": ["A learned potential took the relaxation's first steps, and DFT finished it. No distortion of lower symmetry was looked for, except any that an order of spins or orbitals brings, so the crystal may be unstable against one.", "The values with spin–orbit coupling rest on a further run, with no atom moved. All the others leave it out.", "The hull is built from a list of measured and predicted phases of these elements, in the same method. Most of those were relaxed by a learned potential and then loosely by DFT, which in a few left the potential's cell as it was.", "In our tests the cohesive energies of 22 transition metals missed by 0.4 eV per atom on average, and a compound carries its elements' errors in proportion.", "The states at the Fermi level are averaged over about 0.1 eV.", "A label such as Mo1 counts that element's sites, in the structure's order.", "The formation energy is relative to bcc Mo and rhombohedral Sb.", "Our list of phases has no other structure of this formula, so none was compared."], "values": {"formation_energy_eV_per_atom": 0.055, "energy_above_hull_meV_per_atom": 55, "cohesive_energy_eV_per_atom": 4.2, "band_gap_eV": 0.0, "states_at_fermi_level_per_eV_per_atom": 0.56, "unenhanced_sommerfeld_coefficient_mJ_per_K2_per_mol_of_atoms": 1.33, "density_g_per_cm3": 9.01, "volume_Å3_per_atom": 19.8, "magnetic_order": "none", "formation_energy_with_spin_orbit_eV_per_atom": 0.058, "band_gap_with_spin_orbit_eV": 0.0, "states_at_fermi_level_with_spin_orbit_per_eV_per_atom": 0.56, "dimensions_of_bonding": 3, "is_polar": false, "nearest_neighbours_Å": {"Mo–Sb": 2.69, "Mo–Mo": 2.85}, "neighbours": {"Mo1": "8 Mo at 2.85 Å and 4 Sb at 3.00 Å [distorted cuboctahedron]", "Mo2": "5 Sb (3 at 2.69 and 2 at 2.80 Å) and 4 Mo (2 at 2.85 and 2 at 3.20 Å)", "Sb": "6 Mo (3 at 2.69, 2 at 2.80 and 1 at 3.00 Å)"}, "shortest_distances_of_other_pairs_Å": {"Sb–Sb": 3.46}, "lowest_mixture_of_other_formulas": [{"formula": "Mo", "share_of_atoms": 0.556}, {"formula": "Sb", "share_of_atoms": 0.444}], "energy_above_that_mixture_meV_per_atom": 55}, "structure": {"cell": {"a": 10.153, "c": 3.458}, "sites": [["Mo", "2a", 0, 0, 0], ["Mo", "8h", 0.3088, 0.3852, 0], ["Sb", "8h", 0.0625, 0.289, 0]], "relaxed_in": "r²SCAN", "before_relaxation": {"source": "a calculated one from the Alexandria database", "space_group": "I4/m", "cell": {"a": 10.196, "c": 3.45}, "sites": [["Mo", "2a", 0, 0, 0], ["Mo", "8h", 0.3086, 0.3835, 0], ["Sb", "8h", 0.0611, 0.2908, 0]]}}, "notes_on_the_results": {"notes": ["The relaxed crystal is itself among the listed phases, one built by analogy with a form of Mo₅As₄.", "No lower state came from starting with parallel or opposed spins."]}, "run_times": {"relaxation_and_ground_state": ["The learned potential PET-MAD, first guess at the structure, which DFT may not use (9 atoms): 12 s on 4 vCPUs (AMD EPYC).", "r²SCAN single point, 9 runs (9 atoms): from 7 s (180 k-points, light settings) to 27 s (180 k-points, spin-polarised, light settings) on 4 vCPUs (AMD EPYC), summing to 2.2 min.", "r²SCAN single point, 3 runs (18 atoms, spin-polarised, light settings): from 26 s (96 k-points) to 30 s (90 k-points) on 16 vCPUs, summing to 86 s.", "r²SCAN relaxation (9 atoms, 324 k-points, 7 steps): 13 s on 16 vCPUs (AMD EPYC).", "r²SCAN single point with band energies (9 atoms, 324 k-points, bands at 180 k-points): 14 s on 16 vCPUs (AMD EPYC).", "r²SCAN single point with density of states (9 atoms, 135 k-points, 1,080-point k-mesh for the density of states): 11 s on 16 vCPUs (AMD EPYC).", "r²SCAN+SOC single point with density of states (9 atoms, 135 k-points, 1,080-point k-mesh for the density of states): 28 s on 16 vCPUs (AMD EPYC).", "Together these used 50 vCPU-minutes."]}}